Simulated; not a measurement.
{"formula": "MnSiF6", "space_group": "P2_1/c", "property": "refractive index and optical absorption", "method": {"name": "r²SCAN+U by independent particles, moved to HSE06's gap, without excitons, local fields, phonons or spin–orbit coupling", "program": "dft", "known_error": "We have no test on magnets, and in our tests on 54 other crystals with direct gaps over 1.2 eV, it missed the refractive index measured below the gap by 3% on average."}, "notes": ["In a magnet one shift for all transitions is crude, and those within an ion's own shell, which colour many such crystals, are missing.", "The onsets share the error of HSE06's gap. We have no test on such salts of divalent manganese, and in our tests on ten ionic halides without moments, to which it gave 4 to 6 eV, HSE06 was 1.1 to 2.6 eV narrower than the measured band gap.", "The remaining notes are on the crystal's structure and ground state.", "In our tests on five chlorides and bromides, the gap in r²SCAN with a U was up to 1.5 eV too narrow. We have tested no fluoride, whose gap may be several eV too narrow.", "r²SCAN+U can choose the wrong magnetic order, or give one to a crystal that really has none."], "caution": "The crystal's structure or ground state is in some doubt; see the notes after the results.", "structure": {"cell": {"a": 5.069, "b": 5.28, "c": 8.896, "beta": 124.5}, "sites": [["Mn", "2a", 0, 0, 0], ["Si", "2d", 0.5, 0, 0.5], ["F", "4e", 0.1777, 0.172, 0.4492], ["F", "4e", 0.2851, 0.7306, 0.4506], ["F", "4e", 0.3819, 0.0206, 0.2802]], "relaxed_in": "r²SCAN+U (U = 1.7 eV on Mn)", "starting_structure": "a calculated one from the Alexandria database"}, "values": {"refractive_index_at_long_wavelengths": 1.4, "electronic_permittivity": 1.96, "refractive_index_at_589_nm": 1.41, "birefringence_at_long_wavelengths": 0.001, "birefringence_at_589_nm": 0.001, "abbe_number": 110, "onset_of_direct_absorption_at_1_per_μm_eV": 7.39, "onset_above_band_gap_eV": 0.56, "onset_of_direct_absorption_at_10_per_μm_eV": 9.79, "direct_absorption_at_589_nm_per_μm": 0, "efficiency_of_an_ideal_solar_cell_0.5_μm_thick_by_direct_absorption_percent": 0.0}, "ground_state": {"method": "r²SCAN+U", "program": "dft", "energy_above_hull_meV_per_atom": 0, "magnetic_order": "antiferromagnetic", "kind_of_order_is_decided_in_this_method": false}, "notes_on_the_results": {"notes": ["Every transition is moved up by 1.16 eV, which makes the least direct gap 6.83 eV, as in HSE06. That is also its band gap.", "The transition across r²SCAN+U's least direct gap, at Γ, is forbidden or nearly so: its Kane energy 2|p|²/m is under 0.01 eV. The first transition at that point whose mean Kane energy is 1 eV or more lies 2.95 eV higher.", "Direct absorption that is under 1 per μm, but can still matter in a thick piece, begins at the least direct gap of 6.83 eV.", "The polarisations' onsets lie close together: their spread, from where one reaches 1 per μm to where all do, is 0.02 eV.", "Up to 14 eV, the mean ε₂, smoothed, has peaks of 0.64 at 9.9 eV and 1.1 at 10.8 eV.", "The remaining notes are on the crystal's structure and ground state.", "The magnetic order is undecided, since the lowest states are too close to rank with confidence.", "The gap depends on the order: in r²SCAN+U and on the same k-points, another state, with a net moment of 5.0 μB per formula unit, has a gap that is 0.33 eV narrower."]}, "run_times": {"this_property": ["HSE06 single point with band energies (16 atoms, 36 k-points, bands at 8 k-points, spin-polarised): 44 s on 16 vCPUs (AMD EPYC).", "r²SCAN+U single point with independent-particle optics, 2 runs (16 atoms, 200 k-points, spin-polarised): 45 s (1 k-point for the optics, 42 empty bands) and 16 min (58 empty bands) on 16 vCPUs (AMD EPYC).", "Together these used 4.8 vCPU-hours."]}}